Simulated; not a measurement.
{"formula": "CdBeS2", "space_group": "Pmc2_1", "property": "Pockels effect", "method": {"name": "r²SCAN perturbation theory for χ⁽²⁾, the Raman tensors, the Born charges and the vibrations at Γ, in a clamped cell at 0 K and at low optical frequency", "program": "The DFT code, with our own scripts for combining those by Veithen, Gonze and Ghosez's formula", "known_error": "In our tests on ten bulk crystals with gaps over 1.5 eV in r²SCAN, a main entry was typically 16% from the measured one and 0.6 to 1.3 times it, but three or four times off against films of AlN and GaN, and other entries were rougher."}, "notes": ["r is in Voigt's notation, with x, y and z along a, b and c. Symmetry gives the entries that aren't listed, and all change sign in the inverted crystal.", "Each largest value is over all polarisations of the light and directions of the field. The field's sense, which isn't given, is the one that makes r positive, and its parts' signs follow that.", "A field E changes the refractive index n by −n³rE/2.", "The remaining notes are on the crystal's structure and ground state.", "The gap in r²SCAN is typically 20 to 30% too narrow, by our tests."], "structure": {"cell": {"a": 3.695, "b": 6.698, "c": 6.224}, "sites": [["Cd", "2a", 0, 0.1755, 0], ["Be", "2b", 0.5, 0.3453, 0.4942], ["S", "2a", 0, 0.193, 0.4058], ["S", "2b", 0.5, 0.3787, 0.8335]], "relaxed_in": "r²SCAN", "starting_structure": "a calculated one from the Alexandria database"}, "values": {"largest_r_pm_per_V": 1.89, "largest_n3r_pm_per_V": 23.7, "largest_n3r_over_the_permittivity_along_the_field_pm_per_V": 2.66, "of_the_largest_r": {"light_polarised": "along c", "field": "along c", "electrons_part_pm_per_V": 1.68, "ions_part_pm_per_V": 0.22, "clamped_permittivity_along_the_field": 8.91, "vibrations_that_give_most": [{"frequency_cm-1": 159, "part_pm_per_V": 0.68, "kinetic_energy": "56% on S, 30% on Cd and 14% on Be"}, {"frequency_cm-1": 294, "part_pm_per_V": -0.54, "kinetic_energy": "94% on S"}, {"frequency_cm-1": 519, "part_pm_per_V": -0.24, "kinetic_energy": "86% on Be and 14% on S"}]}, "r_pm_per_V": {"r33": -1.89, "r23": 1.42, "r42": 1.03, "r51": 0.62, "r13": 0.13}, "electrons_parts_pm_per_V": {"r33": -1.68, "r23": 0.91, "r42": 0.92, "r51": 0.2, "r13": 0.22}, "ions_parts_pm_per_V": {"r33": -0.22, "r23": 0.51, "r42": 0.11, "r51": 0.41, "r13": -0.08}, "refractive_indices_for_light_polarised": {"along a": 2.254, "along b": 2.338, "along c": 2.323}}, "ground_state": {"method": "r²SCAN", "program": "dft", "energy_above_hull_meV_per_atom": 63, "magnetic_order": "none"}, "notes_on_the_results": {"notes": ["The electrons' response keeps r²SCAN's own gap, which is about 2.7 eV on its k-mesh, though a mesh can miss the band edges. The cell is clamped, as above its acoustic resonances, so the part that a piezoelectric strain adds is left out.", "The product n³r is largest for about the same light and field as r.", "The ratio of n³r to the clamped permittivity along the field is largest for about the same light and field as r."]}, "run_times": {"this_property": ["r²SCAN DFPT Raman tensors and χ⁽²⁾ with their ground state (8 atoms, 96 k-points, 270-point k-mesh for the density and further k-points of its own for the field's response): 1.8 min on 16 vCPUs (Intel Xeon).", "r²SCAN DFPT Γ-point phonons, permittivity and Born charges with their ground state (8 atoms, 90 k-points, further k-points of its own for the field's response): 23 s on 16 vCPUs (Intel Xeon).", "Together these used 34 vCPU-minutes."]}}